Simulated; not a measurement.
{"formula": "Cs2PbF6", "space_group": "P-3m1", "property": "electric field gradients and quadrupole couplings", "method": {"name": "r²SCAN", "program": "dft", "known_error": "In our tests on 74 crystals, 83 quadrupole couplings of various elements lay typically 10% from the measured ones, and within 25% four times in five, though small ones can be far off."}, "notes": ["The gradients are for atoms at rest. Vzz is the tensor's principal value of largest size. A coupling is the size of eQVzz/h, for the isotope's tabulated quadrupole moment Q (Stone, IAEA, INDC(NDS)-0833, 2021).", "Spin–orbit coupling is left out, which can move the gradients at and beside Pb. In our tests it moved some heavy elements' by next to nothing, and Bi's in Bi₂Se₃ by over half.", "We haven't compared a gradient at Pb with measurement, so the known error doesn't cover it.", "The remaining notes are on the crystal's structure and ground state.", "The gap of a halide in r²SCAN is typically 25 to 35% too narrow, by our tests."], "caution": "The crystal's structure or ground state is in some doubt; see the notes after the results.", "structure": {"cell": {"a": 6.429, "c": 5}, "sites": [["Cs", "2d", "1/3", "2/3", 0.2964], ["Pb", "1a", 0, 0, 0], ["F", "6i", 0.1569, 0.8431, 0.7743]], "relaxed_in": "r²SCAN", "starting_structure": "a calculated one, made by putting other elements into a structure from the Materials Project or the Crystallography Open Database and relaxing it with the learned potential PET-OMat"}, "values": {"sites": {"Cs": {"Vzz_1e21_V_per_m2": -1.08, "asymmetry": 0.0, "Vzz_axis": "along c", "isotope": "133Cs", "quadrupole_coupling_size_MHz": 0.09, "highest_NQR_line_MHz": 0.019}, "Pb": {"Vzz_1e21_V_per_m2": 8.44, "asymmetry": 0.0}, "F": {"Vzz_1e21_V_per_m2": 13.2, "asymmetry": 0.05}}}, "ground_state": {"method": "r²SCAN", "program": "dft", "energy_above_hull_meV_per_atom": 0, "magnetic_order": "none"}, "notes_on_the_results": {"notes": ["The remaining notes are on the crystal's structure and ground state.", "Learned potentials relaxed some other structures of this formula and put them higher, and DFT didn't calculate them, so one may still be lower."]}, "run_times": {"this_property": ["r²SCAN single point with electric field gradients (9 atoms, 243 k-points): 4 s on 4 vCPUs (AMD EPYC)."]}}